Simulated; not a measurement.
{"material": "amorphous SiO₂/largely crystalline HfO₂ with an oxide layer of 50% Lu and 50% Ti", "family": "dipole layers between amorphous silica and largely crystalline hafnia", "design": {"dopant": "Lu", "codopant": "Ti", "share": 50}, "added_cations_1e14_per_cm2": {"Lu": 3.63, "Ti": 3.63}, "method": "Learned potentials made this structure. NEP89 quenched the two films, and PET-MAD relaxed them, and then, with every mass set to 25 u, melted the middle of the stack at 5000 K, held it at 3200 K for 4.5 ps, cooled it to 1400 K in 9 ps and then to 100 K, and relaxed it. r²SCAN at 500 eV (PAW, Γ point, dipole correction) then relaxed it for up to 12 steps, towards 0.12 eV/Å. Atoms tagged 0 stayed where the potentials put them, and those tagged 2 moved as one body. The undoped stacks' and crystalline oxides' values were calculated beforehand in the DFT code, with the same PAW files. A threshold shift is the vacuum step of a blank, which is the same stack with a layer of HfO₂, less this stack's.", "check_against_measurements": "This method missed its check: for six elements, differences between mean shifts were 0.32 V off, where 0.25 was allowed and predicting no change gives 0.44. That supports a large change's direction, and not its size. The other quantities are unchecked. No measured shift was compared for Lu. Measured with Ti alone, in other stacks: about +0.25 V for 1 nm of its oxide (Maeng et al., Applied Physics Letters 96, 082905, 2010).", "limits": "There is no silicon channel, gate metal or fixed charge, and the layer was put at the interface by hand. The potentials have no explicit long-range electrostatics. PET-MAD's energies favour large dipoles more than r²SCAN's do, so it probably exaggerates differences between layers. The slab's free faces can set its gap. The melt's height is fixed by an assumed volume for each oxide, which the added thickness mostly repeats.", "note": "This is one small glass. Its step scatters from glass to glass by 0.6 to 1.2 V, depending on the layer, so only the mean of many is a prediction. A state's shares are as the DFT code divides it among the atoms, and another division would give other shares.", "zero_of_the_shifts": "The blank only adds HfO₂ to HfO₂, which should shift nothing, yet its vacuum step lies 0.26 ± 0.05 V from that of the stack with no layer, for an unknown cause. So the zero of these shifts is unsure by about that much, and those from the blank were mostly more negative than the measured ones. This layer's mean shift is negative from the blank and positive from the stack with no layer, so the calculation doesn't show which way it moves a threshold.", "threshold_shift_of_all_cells_V": {"mean": -0.128, "standard_error": 0.069, "cells": 127, "mean_from_the_stack_with_no_layer": 0.135}, "r2SCAN": {"vacuum_step_hafnia_less_silica_eV": -1.329, "slab_gap_eV": 3.079, "highest_filled_state_shares": {"Si": 0.0, "O": 0.95, "Hf": 0.05, "Ti": 0.0, "Lu": 0.0}, "lowest_empty_state_shares": {"Si": 0.0, "O": 0.22, "Hf": 0.04, "Ti": 0.73, "Lu": 0.01}, "threshold_shift_V": -0.365, "largest_force_left_eV_per_angstrom": 0.075, "dopants": {"Lu": {"effective_coordination_number": 5.12, "oxygen_bond_angstrom": 2.193, "share_of_its_oxygens_on_Si": 0.3, "share_of_its_oxygens_on_Hf": 0.65}, "Ti": {"effective_coordination_number": 4.0, "oxygen_bond_angstrom": 1.854, "share_of_its_oxygens_on_Si": 0.24, "share_of_its_oxygens_on_Hf": 0.71}}, "Si_O_Si_bridges": 42, "oxygens_on_one_Si": 12, "O_O_bonds": 0}, "structure_from_the_learned_potentials": {"cell_angstrom": [10.5, 10.5, 29.0], "elements": "Si O O O O O Si O O O O O Si Si O Si O O O Si O O O Si O Si Si Si O O Si Si O Si Si Si O O O Si Si O Si O O Si O O O O O Si O Si O O O O Si O Si O Si O O O O O O O O O O O O O O O Hf Hf O O O O O Hf Hf Hf Hf O O O O O O O Hf O Hf Hf O Hf O Hf Hf O O O O O Hf O O O O O O Hf O O O Hf O O Hf Hf O Hf O O Hf O Hf Hf O Hf O O O O O O Hf Hf O O Ti Lu O Ti Lu O O O Lu Ti Ti O O O O O O O O Lu", "tags": "1101111100111111100001001000011101100010000010000010101010100010111001111112221212212121112122112122222122211121121221121211111222122122111222111111111111111111111111", "positions_angstrom": [[9.313, 1.016, 11.522], [1.144, 5.82, 12.567], [5.498, 1.942, 7.796], [5.325, 8.38, 12.242], [9.99, 1.83, 10.265], [3.65, 7.966, 10.03], [2.631, 6.825, 9.46], [8.322, 2.0, 12.45], [8.62, 5.064, 6.697], [3.021, 6.167, 8.003], [3.743, 9.428, 14.198], [7.405, 4.075, 11.151], [4.928, 8.743, 10.645], [7.01, 2.966, 12.254], [3.393, 6.919, 12.915], [3.998, 6.347, 16.031], [6.874, 6.751, 11.094], [2.45, 4.68, 5.794], [6.457, 4.384, 8.025], [3.416, 8.642, 6.258], [3.221, 0.674, 7.436], [8.34, 5.701, 9.23], [1.993, 8.897, 7.054], [6.089, 3.212, 6.974], [6.766, 0.097, 18.316], [8.752, 9.887, 7.319], [2.376, 6.126, 6.488], [6.188, 8.374, 7.808], [5.011, 3.895, 5.971], [3.776, 1.911, 9.908], [2.685, 5.631, 12.255], [4.399, 1.341, 11.285], [9.232, 0.253, 6.019], [7.872, 5.573, 10.792], [10.147, 5.625, 13.037], [0.744, 7.982, 7.58], [3.233, 3.182, 7.789], [9.786, 8.64, 7.491], [1.172, 7.529, 9.123], [7.53, 5.58, 7.812], [8.826, 3.444, 6.598], [0.48, 1.343, 7.637], [0.002, 1.269, 6.077], [3.533, 9.895, 5.227], [2.736, 5.678, 10.617], [3.462, 3.5, 6.19], [7.404, 2.807, 6.126], [4.726, 8.61, 7.191], [8.807, 0.345, 8.638], [3.287, 2.171, 5.283], [4.96, 7.278, 14.946], [3.953, 1.818, 8.338], [9.369, 2.36, 15.236], [2.821, 0.724, 5.83], [3.256, 4.246, 12.917], [9.991, 2.781, 5.67], [5.805, 2.048, 11.666], [9.069, 2.975, 8.14], [4.305, 8.092, 13.539], [6.768, 6.92, 7.39], [9.789, 1.638, 8.697], [0.836, 6.633, 6.65], [3.142, 2.768, 13.645], [7.237, 9.408, 7.145], [4.579, 10.297, 10.898], [8.493, 10.207, 11.23], [0.105, 1.056, 12.512], [3.229, 7.18, 5.576], [1.272, 0.677, 5.316], [9.93, 4.045, 13.188], [8.095, 8.228, 13.923], [6.062, 8.665, 9.441], [1.634, 2.604, 14.304], [6.181, 5.542, 19.653], [1.102, 2.837, 18.749], [9.973, 5.279, 23.724], [1.916, 5.284, 23.763], [7.484, 3.536, 21.955], [6.111, 3.758, 15.573], [0.768, 0.029, 23.344], [6.444, 3.719, 18.004], [10.011, 3.528, 21.766], [1.918, 8.778, 23.763], [8.716, 2.066, 20.066], [4.718, 5.29, 23.705], [4.968, 10.468, 19.62], [3.349, 8.783, 22.228], [5.107, 3.804, 19.644], [0.609, 6.537, 16.332], [6.785, 7.333, 17.847], [4.72, 1.79, 23.706], [2.465, 6.487, 15.621], [10.01, 7.03, 21.767], [4.759, 7.035, 21.746], [9.024, 3.58, 17.936], [8.812, 5.332, 19.994], [8.601, 5.286, 22.251], [7.252, 5.387, 16.079], [8.601, 1.786, 22.25], [0.769, 7.031, 23.345], [7.486, 7.038, 21.955], [6.009, 0.038, 23.338], [4.718, 8.788, 23.702], [8.026, 0.411, 15.702], [0.77, 3.53, 23.345], [2.23, 0.03, 21.945], [4.758, 3.534, 21.75], [10.297, 8.498, 12.562], [1.309, 0.976, 17.029], [1.394, 6.911, 18.16], [6.011, 3.537, 23.338], [0.602, 8.548, 15.843], [0.068, 9.121, 18.502], [7.158, 5.288, 23.768], [0.835, 5.24, 19.955], [2.233, 3.534, 21.948], [9.974, 8.786, 23.722], [7.798, 8.898, 18.602], [9.696, 10.401, 14.748], [1.92, 1.78, 23.763], [3.994, 0.423, 17.733], [6.011, 7.038, 23.335], [3.672, 5.332, 20.059], [6.124, 8.761, 19.828], [4.854, 7.177, 19.544], [7.649, 5.445, 18.152], [4.152, 6.69, 17.632], [3.35, 1.783, 22.231], [7.161, 1.79, 23.773], [7.483, 0.04, 21.956], [0.047, 2.664, 16.831], [7.158, 8.789, 23.769], [3.349, 5.285, 22.23], [7.508, 1.985, 18.453], [2.23, 7.033, 21.943], [8.601, 8.789, 22.249], [3.658, 8.804, 20.02], [5.895, 1.916, 19.781], [3.276, 1.4, 20.05], [4.757, 0.036, 21.749], [9.978, 1.78, 23.719], [10.009, 0.026, 21.764], [10.365, 7.033, 19.543], [10.05, 3.666, 19.779], [3.689, 3.266, 18.217], [10.021, 6.455, 14.469], [10.393, 2.385, 13.699], [4.532, 0.34, 15.56], [6.719, 1.912, 16.239], [9.922, 8.602, 14.207], [2.277, 4.982, 18.439], [4.265, 2.365, 14.78], [8.525, 9.1, 16.655], [3.34, 1.653, 12.463], [8.198, 8.262, 11.825], [2.733, 1.688, 18.385], [0.045, 9.929, 17.004], [6.354, 9.835, 15.37], [9.378, 6.598, 17.773], [8.844, 8.394, 20.14], [9.14, 6.075, 11.809], [6.638, 3.613, 13.681], [4.486, 4.834, 15.841], [9.164, 0.958, 17.405], [0.847, 4.499, 16.678], [7.033, 7.65, 15.639]]}, "structure_after_r2SCAN": {"cell_angstrom": [10.5, 10.5, 29.0], "elements": "Si O O O O O Si O O O O O Si Si O Si O O O Si O O O Si O Si Si Si O O Si Si O Si Si Si O O O Si Si O Si O O Si O O O O O Si O Si O O O O Si O Si O Si O O O O O O O O O O O O O O O Hf Hf O O O O O Hf Hf Hf Hf O O O O O O O Hf O Hf Hf O Hf O Hf Hf O O O O O Hf O O O O O O Hf O O O Hf O O Hf Hf O Hf O O Hf O Hf Hf O Hf O O O O O O Hf Hf O O Ti Lu O Ti Lu O O O Lu Ti Ti O O O O O O O O Lu", "tags": "1101111100111111100001001000011101100010000010000010101010100010111001111112221212212121112122112122222122211121121221121211111222122122111222111111111111111111111111", "positions_angstrom": [[9.368, 0.812, 11.433], [1.165, 5.632, 12.599], [5.498, 1.942, 7.796], [5.345, 8.284, 12.184], [10.006, 1.778, 10.264], [3.655, 7.865, 10.01], [2.596, 6.768, 9.456], [8.353, 1.733, 12.395], [8.62, 5.064, 6.697], [3.021, 6.167, 8.003], [3.738, 9.273, 14.11], [7.511, 3.798, 11.002], [4.924, 8.642, 10.612], [7.078, 2.74, 12.147], [3.41, 6.788, 12.795], [3.976, 6.117, 15.852], [6.805, 6.438, 11.182], [2.45, 4.68, 5.794], [6.457, 4.384, 8.025], [3.416, 8.642, 6.258], [3.221, 0.674, 7.436], [8.331, 5.697, 9.227], [1.993, 8.897, 7.054], [6.089, 3.212, 6.974], [6.732, -0.198, 18.108], [8.752, 9.887, 7.319], [2.376, 6.126, 6.488], [6.188, 8.374, 7.808], [5.011, 3.895, 5.971], [3.787, 1.891, 9.904], [2.688, 5.483, 12.192], [4.41, 1.217, 11.226], [9.232, 0.253, 6.019], [7.858, 5.349, 10.756], [10.14, 5.394, 12.932], [0.744, 7.982, 7.58], [3.233, 3.182, 7.789], [9.786, 8.64, 7.491], [1.157, 7.513, 9.12], [7.53, 5.58, 7.812], [8.826, 3.444, 6.598], [0.48, 1.343, 7.637], [0.002, 1.269, 6.077], [3.533, 9.895, 5.227], [2.663, 5.574, 10.559], [3.462, 3.5, 6.19], [7.404, 2.807, 6.126], [4.726, 8.61, 7.191], [8.807, 0.345, 8.638], [3.287, 2.171, 5.283], [4.952, 7.089, 14.821], [3.953, 1.818, 8.338], [9.38, 2.11, 15.045], [2.821, 0.724, 5.83], [3.295, 4.094, 12.818], [9.991, 2.781, 5.67], [5.854, 1.832, 11.597], [9.069, 2.975, 8.14], [4.312, 7.944, 13.454], [6.768, 6.92, 7.39], [9.789, 1.638, 8.697], [0.836, 6.633, 6.65], [3.164, 2.628, 13.562], [7.237, 9.408, 7.145], [4.539, 10.189, 10.786], [8.569, 10.006, 11.09], [0.171, 0.8, 12.402], [3.229, 7.18, 5.576], [1.272, 0.677, 5.316], [9.937, 3.809, 13.014], [8.133, 8.081, 13.716], [6.111, 8.549, 9.46], [1.657, 2.453, 14.211], [6.134, 5.237, 19.418], [1.074, 2.553, 18.561], [9.921, 4.974, 23.5], [1.864, 4.98, 23.539], [7.432, 3.232, 21.731], [6.099, 3.497, 15.417], [0.716, -0.275, 23.12], [6.407, 3.416, 17.756], [9.959, 3.224, 21.543], [1.866, 8.474, 23.539], [8.674, 1.768, 19.843], [4.666, 4.986, 23.481], [4.943, 10.175, 19.409], [3.297, 8.479, 22.005], [5.067, 3.499, 19.417], [0.588, 6.262, 16.156], [6.762, 7.041, 17.602], [4.668, 1.486, 23.483], [2.445, 6.234, 15.424], [9.958, 6.726, 21.543], [4.707, 6.731, 21.522], [8.988, 3.296, 17.722], [8.753, 5.024, 19.786], [8.549, 4.982, 22.027], [7.267, 5.107, 15.875], [8.549, 1.482, 22.027], [0.717, 6.727, 23.122], [7.434, 6.734, 21.732], [5.957, -0.266, 23.115], [4.666, 8.483, 23.479], [8.048, 0.116, 15.457], [0.718, 3.226, 23.122], [2.178, -0.274, 21.721], [4.706, 3.229, 21.526], [10.347, 8.243, 12.374], [1.294, 0.7, 16.84], [1.375, 6.623, 17.972], [5.959, 3.233, 23.114], [0.604, 8.265, 15.674], [0.077, 8.839, 18.317], [7.106, 4.984, 23.544], [0.777, 4.951, 19.752], [2.181, 3.229, 21.724], [9.922, 8.482, 23.499], [7.752, 8.596, 18.372], [9.774, 10.147, 14.594], [1.868, 1.475, 23.539], [3.987, 0.15, 17.548], [5.959, 6.734, 23.111], [3.636, 5.018, 19.853], [6.087, 8.46, 19.606], [4.811, 6.886, 19.346], [7.618, 5.156, 17.939], [4.104, 6.429, 17.453], [3.298, 1.479, 22.007], [7.109, 1.485, 23.549], [7.431, -0.265, 21.733], [0.033, 2.391, 16.647], [7.106, 8.485, 23.545], [3.297, 4.981, 22.007], [7.483, 1.682, 18.235], [2.178, 6.729, 21.72], [8.549, 8.485, 22.026], [3.618, 8.515, 19.803], [5.871, 1.626, 19.568], [3.245, 1.12, 19.843], [4.705, -0.268, 21.526], [9.926, 1.476, 23.496], [9.957, -0.278, 21.54], [10.333, 6.757, 19.336], [10.0, 3.381, 19.567], [3.658, 2.971, 17.979], [9.908, 6.208, 14.352], [10.444, 2.168, 13.553], [4.643, 0.156, 15.435], [6.685, 1.586, 15.984], [9.97, 8.365, 14.02], [2.229, 4.68, 18.253], [4.301, 2.213, 14.673], [8.536, 8.818, 16.45], [3.355, 1.493, 12.408], [8.232, 8.038, 11.628], [2.697, 1.402, 18.178], [0.045, 9.65, 16.819], [6.381, 9.526, 15.178], [9.354, 6.308, 17.573], [8.796, 8.101, 19.912], [9.167, 5.857, 11.698], [6.7, 3.431, 13.541], [4.506, 4.629, 15.636], [9.138, 0.68, 17.183], [0.82, 4.229, 16.493], [7.089, 7.335, 15.403]]}, "run_times": ["melt and quench of 2 cells with the learned potential PET-MAD, 64 runs (166 atoms): 2,174 to 5,168 s each on 4 vCPUs (AMD EPYC, Intel Xeon).", "r²SCAN relaxation, 128 runs (166 atoms): 127 to 1,199 s each on 16 vCPUs (AMD EPYC, Intel Xeon).", "HSE06 single point, 3 runs (166 atoms): 508 to 997 s each on 16 vCPUs (AMD EPYC, Intel Xeon)."]}